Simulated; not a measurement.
{"material": "amorphous SiO₂/largely crystalline HfO₂ with an oxide layer of 50% Nd and 50% U, at 3.6×10¹⁴ cations/cm²", "family": "thinner and thicker dipole layers between amorphous silica and largely crystalline hafnia", "design": {"dopant": "U", "codopant": "Nd", "share": 50, "cations": 4}, "added_cations_1e14_per_cm2": {"Nd": 1.81, "U": 1.81}, "method": "Learned potentials made this structure. NEP89 quenched the two films, and PET-MAD relaxed them, and then, with every mass set to 25 u, melted the middle of the stack at 5000 K, held it at 3200 K for 4.5 ps, cooled it to 1400 K in 9 ps and then to 100 K, and relaxed it. r²SCAN in our DFT code at 500 eV (PAW, Γ point, dipole correction) then relaxed it for up to 12 steps, towards 0.12 eV/Å. Atoms tagged 0 stayed where the potentials put them, and those tagged 2 moved as one body. The undoped stacks' and crystalline oxides' values were calculated beforehand in our DFT code, with the same PAW files. A threshold shift is the vacuum step of a blank, which is the same stack with a layer of HfO₂, less this stack's. The learned potential is poor for open 4f shells, so it melted La in place of Nd, and only the DFT relaxation tells the two apart. There Nd is trivalent, with its 4f electrons held in the core, so their levels are left out of the gap. The blank's layer has as many cations as this one. What HSE06 adds to the blank is taken from a blank with eight. No cell was tested for whether bonds still join the silica to the hafnia.", "check_against_measurements": "At this dose the method failed its check. With La, Al and Y, mean shifts from the blank were 0.165 V off, where predicting no shift gives 0.166, though the three came out in the measured order. From the stack with no layer, which wasn't the check's zero, they were 0.05 V off. The measured values were interpolated or scaled from other doses, and the other elements and quantities are unchecked at this one. No measured shift was compared for Nd. No measured shift was compared for U.", "limits": "There is no silicon channel, gate metal or fixed charge, and the layer was put at the interface by hand. The potentials have no explicit long-range electrostatics. PET-MAD's energies favour large dipoles more than r²SCAN's do, so it probably exaggerates differences between layers. The slab's free faces can set its gap. The melt's height is fixed by an assumed volume for each oxide, which the added thickness mostly repeats.", "note": "This is one small glass. Its step scatters from glass to glass by 0.6 to 1.2 V, depending on the layer, so only the mean of many is a prediction. A state's shares are as our DFT code divides it among the atoms, and another division would give other shares.", "caution": "Some of these results are doubtful; see the notes after them.", "zero_of_the_shifts": "The blank only adds HfO₂ to HfO₂, which should shift nothing, yet its vacuum step lies 0.21 ± 0.05 V from that of the stack with no layer, for an unknown cause. So the zero of these shifts is unsure by about that much, and those from the blank were mostly more negative than the measured ones.", "threshold_shift_of_all_cells_V": {"mean": -0.228, "standard_error": 0.063, "cells": 125, "mean_from_the_stack_with_no_layer": -0.016}, "r2SCAN": {"vacuum_step_hafnia_less_silica_eV": -1.706, "slab_gap_eV": 2.162, "highest_filled_state_shares": {"O": 0.95, "Si": 0.01, "Hf": 0.04, "Nd": 0.01, "U": 0.0}, "lowest_empty_state_shares": {"O": 0.1, "Si": 0.0, "Hf": 0.01, "Nd": 0.0, "U": 0.89}, "threshold_shift_V": 0.163, "largest_force_left_eV_per_angstrom": 0.169, "dopants": {"Nd": {"effective_coordination_number": 5.55, "oxygen_bond_angstrom": 2.424, "share_of_its_oxygens_on_Si": 0.46, "share_of_its_oxygens_on_Hf": 0.62}, "U": {"effective_coordination_number": 3.9, "oxygen_bond_angstrom": 1.982, "share_of_its_oxygens_on_Si": 0.33, "share_of_its_oxygens_on_Hf": 0.44}}, "Si_O_Si_bridges": 42, "oxygens_on_one_Si": 12, "O_O_bonds": 0}, "structure_from_the_learned_potentials": {"cell_angstrom": [10.5, 10.5, 28.0], "elements": "O Si Si Si O O O Si O O O O O O O Si O O Si Si O O Si O O Si O O Si O Si O Si O Si O O O Si O O O O O Si Si O O O Si O O O O Si O O Si O O O O O Si O Si O Si Si Si O O O O O Hf O Hf O O Hf Hf Hf Hf Hf O O O Hf O O O O Hf O Hf O O O O O O O O O O O O O Hf O Hf Hf O Hf Hf O O O O Hf Hf O O O Hf O O Hf O Hf Hf Hf O O O Hf O O O O Hf O O O Nd O O O O O U O U O Nd O", "tags": "1110101001101010110001001000111010000111111011110110101010000101001110101111211111112121212222212212122212221221222111112111222111222211221221211111111111111", "positions_angstrom": [[10.18, 8.308, 12.883], [7.11, 8.37, 10.169], [10.204, 4.79, 14.847], [6.634, 8.382, 7.296], [8.764, 5.69, 9.695], [3.826, 2.789, 8.611], [6.431, 9.368, 11.257], [9.465, 2.589, 8.063], [0.504, 2.255, 7.6], [10.311, 0.15, 14.102], [0.296, 6.792, 10.903], [0.215, 10.23, 7.557], [1.615, 7.647, 15.506], [9.564, 5.928, 5.876], [4.504, 0.081, 12.545], [0.152, 10.073, 5.922], [0.152, 2.351, 11.857], [7.327, 4.202, 11.06], [8.408, 1.641, 5.627], [4.251, 2.934, 7.071], [5.741, 6.997, 7.298], [3.369, 9.095, 14.174], [5.97, 5.375, 7.218], [7.142, 5.053, 6.155], [6.54, 6.833, 10.341], [5.689, 0.572, 5.889], [8.088, 7.968, 6.752], [10.138, 7.206, 8.187], [10.268, 1.35, 10.661], [9.734, 0.034, 11.465], [7.22, 5.368, 9.959], [8.391, 1.663, 7.261], [4.086, 2.248, 10.103], [6.766, 9.087, 8.738], [2.854, 0.858, 5.934], [1.548, 0.157, 5.262], [4.211, 0.313, 5.219], [1.03, 0.82, 9.764], [9.681, 7.007, 9.745], [9.627, 10.432, 16.615], [5.007, 3.305, 10.919], [7.813, 9.791, 14.497], [2.819, 2.086, 11.072], [4.683, 4.481, 6.772], [0.452, 6.9, 12.54], [2.705, 7.563, 14.353], [0.749, 3.543, 14.646], [9.29, 2.144, 9.625], [3.076, 2.492, 6.009], [6.373, 3.101, 11.759], [8.175, 7.285, 15.43], [6.43, 4.784, 8.654], [8.722, 8.247, 10.214], [9.149, 4.119, 7.667], [8.996, 0.161, 15.092], [2.651, 0.53, 7.545], [2.014, 7.12, 12.95], [9.586, 7.378, 6.653], [9.504, 0.503, 5.228], [8.792, 3.213, 5.228], [6.974, 1.133, 5.038], [4.846, 0.788, 10.039], [6.045, 9.573, 6.383], [5.643, 0.281, 11.358], [5.433, 1.809, 6.925], [8.686, 4.574, 6.173], [3.918, 6.561, 14.744], [0.078, 9.847, 12.676], [3.0, 10.376, 13.19], [1.196, 0.878, 8.178], [3.542, 3.733, 13.709], [10.424, 8.464, 5.756], [4.897, 0.023, 19.031], [5.046, 7.959, 19.378], [1.265, 10.444, 18.426], [10.125, 9.253, 18.806], [10.183, 1.338, 21.147], [4.965, 1.499, 17.465], [3.23, 5.58, 17.154], [9.018, 5.333, 18.461], [6.928, 3.132, 15.137], [10.379, 3.806, 18.879], [3.1, 4.087, 18.764], [6.676, 9.347, 18.818], [6.683, 5.117, 22.535], [1.42, 8.004, 19.272], [4.934, 9.069, 22.9], [8.41, 1.674, 15.401], [4.934, 7.701, 21.429], [1.686, 9.958, 12.326], [3.178, 3.866, 20.95], [6.682, 6.584, 21.141], [10.186, 3.866, 20.952], [10.182, 5.115, 22.538], [3.181, 1.337, 21.144], [8.441, 1.485, 17.628], [4.93, 3.819, 22.9], [1.435, 9.065, 22.901], [10.289, 5.739, 13.494], [10.182, 6.585, 21.145], [6.201, 8.239, 17.108], [1.435, 3.818, 22.912], [1.432, 1.008, 22.962], [8.432, 1.012, 22.961], [2.513, 1.198, 13.998], [8.429, 6.263, 22.959], [6.69, 3.864, 20.952], [4.934, 1.01, 22.954], [8.533, 0.055, 19.051], [4.933, 2.451, 21.428], [6.69, 9.114, 20.946], [3.079, 9.56, 18.776], [1.432, 7.7, 21.427], [1.432, 6.262, 22.959], [8.433, 7.702, 21.427], [1.505, 6.896, 17.376], [8.315, 8.007, 19.197], [1.343, 5.21, 18.703], [6.709, 0.272, 17.289], [3.465, 0.247, 16.974], [10.183, 10.362, 22.532], [4.894, 6.8, 17.791], [3.27, 8.07, 17.481], [1.571, 2.727, 19.328], [3.184, 6.586, 21.145], [6.685, 10.365, 22.531], [10.185, 9.114, 20.945], [5.693, 4.606, 15.74], [6.556, 4.108, 18.911], [6.853, 2.863, 17.342], [1.432, 2.453, 21.436], [8.435, 2.455, 21.434], [3.182, 10.362, 22.531], [8.438, 3.82, 22.911], [8.424, 2.844, 19.316], [4.779, 5.223, 19.146], [3.182, 5.114, 22.536], [6.686, 1.336, 21.142], [6.694, 1.477, 11.712], [4.934, 6.262, 22.962], [8.436, 9.068, 22.902], [3.853, 4.629, 15.41], [3.182, 9.114, 20.944], [5.512, 1.61, 15.447], [10.192, 2.538, 17.37], [1.458, 1.289, 16.332], [3.386, 3.019, 16.983], [0.15, 5.568, 16.231], [8.642, 4.456, 15.242], [4.95, 2.738, 19.198], [6.424, 3.45, 13.304], [8.556, 6.455, 16.953], [1.747, 4.623, 11.779], [1.91, 3.074, 12.721], [6.7, 5.754, 17.76], [5.75, 9.702, 15.21], [10.192, 7.843, 17.39]]}, "structure_after_r2SCAN": {"cell_angstrom": [10.5, 10.5, 28.0], "elements": "O Si Si Si O O O Si O O O O O O O Si O O Si Si O O Si O O Si O O Si O Si O Si O Si O O O Si O O O O O Si Si O O O Si O O O O Si O O Si O O O O O Si O Si O Si Si Si O O O O O Hf O Hf O O Hf Hf Hf Hf Hf O O O Hf O O O O Hf O Hf O O O O O O O O O O O O O Hf O Hf Hf O Hf Hf O O O O Hf Hf O O O Hf O O Hf O Hf Hf Hf O O O Hf O O O O Hf O O O Nd O O O O O U O U O Nd O", "tags": "1110101001101010110001001000111010000111111011110110101010000101001110101111211111112121212222212212122212221221222111112111222111222211221221211111111111111", "positions_angstrom": [[10.38, 8.563, 12.938], [7.106, 8.378, 10.168], [10.419, 5.143, 14.96], [6.634, 8.382, 7.296], [8.822, 5.768, 9.704], [3.826, 2.789, 8.611], [6.372, 9.351, 11.249], [9.465, 2.589, 8.063], [0.504, 2.255, 7.6], [10.484, 0.448, 14.114], [0.341, 6.985, 10.926], [0.215, 10.23, 7.557], [1.776, 7.713, 15.328], [9.564, 5.928, 5.876], [4.657, 0.342, 12.602], [0.152, 10.073, 5.922], [0.25, 2.569, 11.817], [7.474, 4.172, 10.931], [8.408, 1.641, 5.627], [4.251, 2.934, 7.071], [5.741, 6.997, 7.298], [3.414, 9.499, 14.23], [5.97, 5.375, 7.218], [7.142, 5.053, 6.155], [6.572, 6.831, 10.333], [5.689, 0.572, 5.889], [8.088, 7.968, 6.752], [10.138, 7.206, 8.187], [10.349, 1.501, 10.67], [9.811, 0.226, 11.521], [7.279, 5.393, 9.912], [8.391, 1.663, 7.261], [4.113, 2.273, 10.098], [6.766, 9.087, 8.738], [2.854, 0.858, 5.934], [1.548, 0.157, 5.262], [4.211, 0.313, 5.219], [1.085, 0.908, 9.771], [9.709, 7.102, 9.759], [9.81, 10.883, 16.62], [5.128, 3.284, 10.848], [7.943, 10.228, 14.535], [2.873, 2.241, 11.121], [4.683, 4.481, 6.772], [0.654, 7.183, 12.527], [2.904, 7.909, 14.221], [1.026, 3.926, 14.786], [9.316, 2.201, 9.633], [3.076, 2.492, 6.009], [6.534, 3.061, 11.601], [8.576, 7.742, 15.323], [6.43, 4.784, 8.654], [8.724, 8.32, 10.238], [9.149, 4.119, 7.667], [9.168, 0.563, 15.086], [2.651, 0.53, 7.545], [2.251, 7.47, 12.788], [9.586, 7.378, 6.653], [9.504, 0.503, 5.228], [8.792, 3.213, 5.228], [6.974, 1.133, 5.038], [4.779, 0.769, 10.04], [6.045, 9.573, 6.383], [5.696, 0.32, 11.295], [5.433, 1.809, 6.925], [8.686, 4.574, 6.173], [4.202, 7.032, 14.605], [0.217, 10.11, 12.714], [3.104, 10.743, 13.185], [1.196, 0.878, 8.178], [3.578, 4.273, 13.493], [10.424, 8.464, 5.756], [5.139, 0.648, 18.914], [5.253, 8.596, 19.167], [1.543, 11.065, 18.255], [10.405, 9.913, 18.587], [10.445, 1.991, 20.957], [5.208, 2.092, 17.359], [3.501, 6.091, 17.024], [8.911, 5.879, 18.564], [7.179, 3.563, 14.966], [10.598, 4.513, 18.625], [3.395, 4.677, 18.634], [6.895, 9.972, 18.662], [6.945, 5.77, 22.345], [1.694, 8.654, 19.094], [5.196, 9.722, 22.71], [8.669, 2.109, 15.332], [5.196, 8.354, 21.239], [1.81, 10.289, 12.327], [3.44, 4.519, 20.76], [6.944, 7.238, 20.951], [10.448, 4.519, 20.762], [10.444, 5.768, 22.348], [3.442, 1.99, 20.954], [8.674, 2.06, 17.534], [5.192, 4.472, 22.71], [1.697, 9.718, 22.711], [10.643, 6.026, 13.571], [10.444, 7.238, 20.955], [6.512, 8.782, 16.947], [1.697, 4.472, 22.722], [1.694, 1.661, 22.772], [8.694, 1.665, 22.771], [2.669, 1.609, 13.957], [8.691, 6.916, 22.769], [6.952, 4.517, 20.762], [5.196, 1.663, 22.764], [8.76, 0.635, 18.971], [5.195, 3.104, 21.238], [6.952, 9.767, 20.756], [3.349, 10.123, 18.582], [1.694, 8.353, 21.237], [1.693, 6.915, 22.769], [8.695, 8.355, 21.237], [1.768, 7.399, 17.304], [8.549, 8.576, 18.938], [1.641, 5.87, 18.693], [6.934, 0.848, 17.176], [3.753, 0.775, 16.828], [10.445, 11.015, 22.342], [5.127, 7.377, 17.596], [3.491, 8.616, 17.252], [1.799, 3.393, 19.123], [3.446, 7.239, 20.955], [6.947, 11.018, 22.341], [10.447, 9.768, 20.755], [5.828, 4.955, 15.354], [6.914, 4.769, 18.695], [7.071, 3.42, 17.189], [1.694, 3.106, 21.246], [8.697, 3.108, 21.244], [3.444, 11.015, 22.341], [8.7, 4.473, 22.721], [8.677, 3.426, 19.146], [5.117, 5.876, 18.985], [3.444, 5.767, 22.346], [6.948, 1.989, 20.952], [6.85, 1.449, 11.482], [5.196, 6.915, 22.772], [8.698, 9.722, 22.712], [4.0, 5.093, 15.224], [3.444, 9.767, 20.754], [5.71, 2.069, 15.354], [10.428, 3.072, 17.274], [1.748, 1.948, 16.269], [3.585, 3.541, 16.83], [0.221, 5.846, 16.469], [8.838, 4.822, 15.109], [5.197, 3.388, 19.035], [6.642, 3.39, 13.14], [8.697, 7.186, 17.007], [1.833, 4.848, 11.536], [1.971, 3.421, 12.639], [6.835, 6.22, 17.248], [5.836, 10.296, 15.138], [10.477, 8.382, 17.248]]}, "notes_on_the_results": {"known_limit": "Where our DFT code holds a lanthanide's 4f shell in the core, it uses pslibrary's PAW files with an added f projector. That projector was set by agreement with VASP, so a repeat in VASP isn't wholly independent. "}, "run_times": ["melt and quench of 2 cells with the learned potential PET-MAD, 64 runs (157 atoms): 1,991 to 5,179 s each on 4 vCPUs (AMD EPYC, Intel Xeon).", "r²SCAN relaxation in our DFT code, 126 runs (157 atoms): 367 to 2,082 s each on 16 vCPUs (AMD EPYC, Intel Xeon).", "HSE06 single point in our DFT code, 4 runs (157 atoms): 545 to 947 s each on 16 vCPUs (AMD EPYC)."]}